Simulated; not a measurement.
{"material": "amorphous La₂O₃ on 4H-SiC", "family": "amorphous insulators on GaN and silicon carbide", "design": {"channel": "4H-SiC", "host": "La", "guest": null, "share": 0.2, "nitrogen": 0}, "what": "one periodic stack of amorphous La₂O₃ and 4H-SiC(0001), with two interfaces", "formula": "La34C120H24O63Si120", "method": "Quenched from the melt with the learned potential PET-MAD, and partly relaxed in r²SCAN with the channel's inner planes held. The barriers use this stack's line-up, HSE06 edges for the channel, and dielectric-dependent PBE0 edges for the vibrating glass. The channel is two mirrored halves, whose backs are capped with hydrogen and face each other across a gap.", "check_against_measurements": {"summary": "Barriers for holes were compared with 18 photoemission values from three groups, mostly of simple oxides on GaN. A change of insulator within one group's values was 0.63 eV off, against 1.03 eV for predicting no change, but among the metal oxides alone it was hardly better than predicting no change. Barriers for electrons failed the same check (1.6 eV off, no better than no change), and oxynitrides, the interface's own dipole and the other properties are unchecked.", "properties": {"barrier for holes": {"bar": "missed, with an error in a change of 0.63 eV, where 0.5 was allowed and predicting no change gives 1.03", "least_change_taken_as_resolved": "0.65 eV"}}, "failed": {"barrier for electrons": "an error in a change of 1.63 eV, against a bar of 0.50 and 1.60 for predicting no change"}}, "caveats": ["The hybrid's gaps of these glasses can miss those of real films by about 2 eV either way. Silica's is 9.9 eV against a measured 8.9 (Afanas'ev and Stesmans, 2000), and MgO's barriers on GaN are 2.3 eV for holes and 0.1 for electrons, against a measured 1.2 and 2.8 (Supardan and colleagues, 2019)."], "caution": "Some of these results are doubtful; see the notes after them.", "quench_ps": 13.8, "barriers_ev": {"electrons": -0.125, "holes": 2.054}, "r2scan_gap_at_one_k_point_ev": 1.167, "largest_force_left_ev_angstrom": 0.132, "structure_from_learned_potential": {"lattice_angstrom": [[9.228, 5.328, 0.0], [-9.228, 5.328, 0.0], [0.0, 0.0, 46.341]], "sites_fractional": [["Si", 0.0022, 0.5008, 0.5924], ["Si", 0.1693, 0.8395, 0.5917], ["Si", 0.9997, 0.0036, 0.5923], ["Si", 0.1678, 0.3347, 0.5925], ["Si", 0.3358, 0.673, 0.5919], ["Si", 0.3388, 0.1712, 0.5914], ["Si", 0.5026, 0.5038, 0.5928], ["Si", 0.6653, 0.8376, 0.5916], ["Si", 0.5, 0.0059, 0.5907], ["Si", 0.6685, 0.3353, 0.5882], ["Si", 0.8342, 0.6688, 0.593], ["Si", 0.8311, 0.1674, 0.5901], ["C", 0.167, 0.6695, 0.5783], ["C", 0.3337, 0.0038, 0.5771], ["C", 0.1687, 0.1688, 0.5783], ["C", 0.335, 0.5031, 0.5788], ["C", 0.5003, 0.8378, 0.5773], ["C", 0.5024, 0.3385, 0.5774], ["C", 0.6682, 0.6696, 0.5786], ["C", 0.8337, 0.0014, 0.5774], ["C", 0.6665, 0.1694, 0.5762], ["C", 0.8368, 0.504, 0.5781], ["C", 0.9994, 0.8354, 0.5786], ["C", 0.0016, 0.3352, 0.5779], ["Si", 0.1667, 0.667, 0.5375], ["Si", 0.3329, 0.0003, 0.5369], ["Si", 0.1667, 0.1668, 0.5375], ["Si", 0.3336, 0.5005, 0.5377], ["Si", 0.4998, 0.8339, 0.5371], ["Si", 0.5003, 0.3342, 0.5368], ["Si", 0.6669, 0.6671, 0.5377], ["Si", 0.8335, 0.9998, 0.5371], ["Si", 0.6664, 0.167, 0.5362], ["Si", 0.834, 0.5008, 0.5371], ["Si", 0.9995, 0.8336, 0.5377], ["Si", 0.0008, 0.3339, 0.5373], ["C", 0.1667, 0.5, 0.5236], ["C", 0.3333, 0.8333, 0.5236], ["C", 0.1667, 1.0, 0.5236], ["C", 0.3333, 0.3333, 0.5236], ["C", 0.5, 0.6667, 0.5236], ["C", 0.5, 0.1667, 0.5236], ["C", 0.6667, 0.5, 0.5236], ["C", 0.8333, 0.8333, 0.5236], ["C", 0.6667, 1.0, 0.5236], ["C", 0.8333, 0.3333, 0.5236], ["C", 0.0, 0.6667, 0.5236], ["C", 0.0, 0.1667, 0.5236], ["Si", 0.1667, 0.5, 0.4827], ["Si", 0.3333, 0.8333, 0.4827], ["Si", 0.1667, 1.0, 0.4827], ["Si", 0.3333, 0.3333, 0.4827], ["Si", 0.5, 0.6667, 0.4827], ["Si", 0.5, 0.1667, 0.4827], ["Si", 0.6667, 0.5, 0.4827], ["Si", 0.8333, 0.8333, 0.4827], ["Si", 0.6667, 1.0, 0.4827], ["Si", 0.8333, 0.3333, 0.4827], ["Si", 0.0, 0.6667, 0.4827], ["Si", 0.0, 0.1667, 0.4827], ["C", 0.1667, 0.6667, 0.4691], ["C", 0.3333, 0.0, 0.4691], ["C", 0.1667, 0.1667, 0.4691], ["C", 0.3333, 0.5, 0.4691], ["C", 0.5, 0.8333, 0.4691], ["C", 0.5, 0.3333, 0.4691], ["C", 0.6667, 0.6667, 0.4691], ["C", 0.8333, 0.0, 0.4691], ["C", 0.6667, 0.1667, 0.4691], ["C", 0.8333, 0.5, 0.4691], ["C", 0.0, 0.8333, 0.4691], ["C", 0.0, 0.3333, 0.4691], ["Si", 0.1667, 0.6667, 0.4283], ["Si", 0.3333, 0.0, 0.4283], ["Si", 0.1667, 0.1667, 0.4283], ["Si", 0.3333, 0.5, 0.4283], ["Si", 0.5, 0.8333, 0.4283], ["Si", 0.5, 0.3333, 0.4283], ["Si", 0.6667, 0.6667, 0.4283], ["Si", 0.8333, 0.0, 0.4283], ["Si", 0.6667, 0.1667, 0.4283], ["Si", 0.8333, 0.5, 0.4283], ["Si", 0.0, 0.8333, 0.4283], ["Si", 0.0, 0.3333, 0.4283], ["C", 1.0, 0.5, 0.4149], ["C", 0.1667, 0.8333, 0.4149], ["C", 0.0, 0.0, 0.4149], ["C", 0.1667, 0.3333, 0.4149], ["C", 0.3333, 0.6667, 0.4149], ["C", 0.3333, 0.1667, 0.4149], ["C", 0.5, 0.5, 0.4149], ["C", 0.6667, 0.8333, 0.4149], ["C", 0.5, 1.0, 0.4149], ["C", 0.6667, 0.3333, 0.4149], ["C", 0.8333, 0.6667, 0.4149], ["C", 0.8333, 0.1667, 0.4149], ["Si", 1.0, 0.5, 0.374], ["Si", 0.1667, 0.8333, 0.374], ["Si", 0.0, 0.0, 0.374], ["Si", 0.1667, 0.3333, 0.374], ["Si", 0.3333, 0.6667, 0.374], ["Si", 0.3333, 0.1667, 0.374], ["Si", 0.5, 0.5, 0.374], ["Si", 0.6667, 0.8333, 0.374], ["Si", 0.5, 1.0, 0.374], ["Si", 0.6667, 0.3333, 0.374], ["Si", 0.8333, 0.6667, 0.374], ["Si", 0.8333, 0.1667, 0.374], ["C", 0.1667, 0.6667, 0.3604], ["C", 0.3333, 0.0, 0.3604], ["C", 0.1667, 0.1667, 0.3604], ["C", 0.3333, 0.5, 0.3604], ["C", 0.5, 0.8333, 0.3604], ["C", 0.5, 0.3333, 0.3604], ["C", 0.6667, 0.6667, 0.3604], ["C", 0.8333, 0.0, 0.3604], ["C", 0.6667, 0.1667, 0.3604], ["C", 0.8333, 0.5, 0.3604], ["C", 0.0, 0.8333, 0.3604], ["C", 0.0, 0.3333, 0.3604], ["H", 0.1667, 0.6667, 0.3373], ["H", 0.3333, 0.0, 0.3373], ["H", 0.1667, 0.1667, 0.3373], ["H", 0.3333, 0.5, 0.3373], ["H", 0.5, 0.8333, 0.3373], ["H", 0.5, 0.3333, 0.3373], ["H", 0.6667, 0.6667, 0.3373], ["H", 0.8333, 0.0, 0.3373], ["H", 0.6667, 0.1667, 0.3373], ["H", 0.8333, 0.5, 0.3373], ["H", 0.0, 0.8333, 0.3373], ["H", 0.0, 0.3333, 0.3373], ["Si", 0.0009, 0.5078, 0.9982], ["Si", 0.1643, 0.8433, 0.0011], ["Si", 0.9906, 0.9958, 0.0], ["Si", 0.1692, 0.3337, 0.9973], ["Si", 0.3314, 0.6679, 0.0], ["Si", 0.3417, 0.1697, 0.0007], ["Si", 0.5081, 0.5001, 0.0003], ["Si", 0.6582, 0.8255, 0.0003], ["Si", 0.496, 0.9955, 0.9988], ["Si", 0.6698, 0.335, 1.0], ["Si", 0.8344, 0.6712, 0.0006], ["Si", 0.8278, 0.1617, 0.9978], ["C", 0.1656, 0.6715, 0.0128], ["C", 0.3353, 0.0019, 0.0141], ["C", 0.1663, 0.1653, 0.0114], ["C", 0.335, 0.4996, 0.012], ["C", 0.4966, 0.832, 0.0138], ["C", 0.5039, 0.3342, 0.0144], ["C", 0.6675, 0.6668, 0.0147], ["C", 0.8267, 0.9975, 0.0132], ["C", 0.6646, 0.1645, 0.0124], ["C", 0.8348, 0.5025, 0.0132], ["C", 0.9975, 0.8361, 0.0148], ["C", 0.9996, 0.3345, 0.0104], ["Si", 0.1662, 0.6673, 0.054], ["Si", 0.3341, 0.0004, 0.0546], ["Si", 0.1665, 0.1666, 0.0536], ["Si", 0.3334, 0.4997, 0.0537], ["Si", 0.4994, 0.8333, 0.0544], ["Si", 0.5009, 0.3335, 0.0547], ["Si", 0.6668, 0.6667, 0.0547], ["Si", 0.8319, 0.9996, 0.0541], ["Si", 0.6663, 0.166, 0.0537], ["Si", 0.8338, 0.5004, 0.0541], ["Si", 0.9994, 0.8339, 0.0549], ["Si", 0.9999, 0.3336, 0.053], ["C", 0.1667, 0.5, 0.0678], ["C", 0.3333, 0.8333, 0.0678], ["C", 0.1667, 1.0, 0.0678], ["C", 0.3333, 0.3333, 0.0678], ["C", 0.5, 0.6667, 0.0678], ["C", 0.5, 0.1667, 0.0678], ["C", 0.6667, 0.5, 0.0678], ["C", 0.8333, 0.8333, 0.0678], ["C", 0.6667, 1.0, 0.0678], ["C", 0.8333, 0.3333, 0.0678], ["C", 0.0, 0.6667, 0.0678], ["C", 0.0, 0.1667, 0.0678], ["Si", 0.1667, 0.5, 0.1087], ["Si", 0.3333, 0.8333, 0.1087], ["Si", 0.1667, 1.0, 0.1087], ["Si", 0.3333, 0.3333, 0.1087], ["Si", 0.5, 0.6667, 0.1087], ["Si", 0.5, 0.1667, 0.1087], ["Si", 0.6667, 0.5, 0.1087], ["Si", 0.8333, 0.8333, 0.1087], ["Si", 0.6667, 1.0, 0.1087], ["Si", 0.8333, 0.3333, 0.1087], ["Si", 0.0, 0.6667, 0.1087], ["Si", 0.0, 0.1667, 0.1087], ["C", 0.1667, 0.6667, 0.1223], ["C", 0.3333, 0.0, 0.1223], ["C", 0.1667, 0.1667, 0.1223], ["C", 0.3333, 0.5, 0.1223], ["C", 0.5, 0.8333, 0.1223], ["C", 0.5, 0.3333, 0.1223], ["C", 0.6667, 0.6667, 0.1223], ["C", 0.8333, 0.0, 0.1223], ["C", 0.6667, 0.1667, 0.1223], ["C", 0.8333, 0.5, 0.1223], ["C", 0.0, 0.8333, 0.1223], ["C", 0.0, 0.3333, 0.1223], ["Si", 0.1667, 0.6667, 0.163], ["Si", 0.3333, 0.0, 0.163], ["Si", 0.1667, 0.1667, 0.163], ["Si", 0.3333, 0.5, 0.163], ["Si", 0.5, 0.8333, 0.163], ["Si", 0.5, 0.3333, 0.163], ["Si", 0.6667, 0.6667, 0.163], ["Si", 0.8333, 0.0, 0.163], ["Si", 0.6667, 0.1667, 0.163], ["Si", 0.8333, 0.5, 0.163], ["Si", 0.0, 0.8333, 0.163], ["Si", 0.0, 0.3333, 0.163], ["C", 1.0, 0.5, 0.1765], ["C", 0.1667, 0.8333, 0.1765], ["C", 0.0, 0.0, 0.1765], ["C", 0.1667, 0.3333, 0.1765], ["C", 0.3333, 0.6667, 0.1765], ["C", 0.3333, 0.1667, 0.1765], ["C", 0.5, 0.5, 0.1765], ["C", 0.6667, 0.8333, 0.1765], ["C", 0.5, 1.0, 0.1765], ["C", 0.6667, 0.3333, 0.1765], ["C", 0.8333, 0.6667, 0.1765], ["C", 0.8333, 0.1667, 0.1765], ["Si", 1.0, 0.5, 0.2173], ["Si", 0.1667, 0.8333, 0.2173], ["Si", 0.0, 0.0, 0.2173], ["Si", 0.1667, 0.3333, 0.2173], ["Si", 0.3333, 0.6667, 0.2173], ["Si", 0.3333, 0.1667, 0.2173], ["Si", 0.5, 0.5, 0.2173], ["Si", 0.6667, 0.8333, 0.2173], ["Si", 0.5, 1.0, 0.2173], ["Si", 0.6667, 0.3333, 0.2173], ["Si", 0.8333, 0.6667, 0.2173], ["Si", 0.8333, 0.1667, 0.2173], ["C", 0.1667, 0.6667, 0.2309], ["C", 0.3333, 0.0, 0.2309], ["C", 0.1667, 0.1667, 0.2309], ["C", 0.3333, 0.5, 0.2309], ["C", 0.5, 0.8333, 0.2309], ["C", 0.5, 0.3333, 0.2309], ["C", 0.6667, 0.6667, 0.2309], ["C", 0.8333, 0.0, 0.2309], ["C", 0.6667, 0.1667, 0.2309], ["C", 0.8333, 0.5, 0.2309], ["C", 0.0, 0.8333, 0.2309], ["C", 0.0, 0.3333, 0.2309], ["H", 0.1667, 0.6667, 0.254], ["H", 0.3333, 0.0, 0.254], ["H", 0.1667, 0.1667, 0.254], ["H", 0.3333, 0.5, 0.254], ["H", 0.5, 0.8333, 0.254], ["H", 0.5, 0.3333, 0.254], ["H", 0.6667, 0.6667, 0.254], ["H", 0.8333, 0.0, 0.254], ["H", 0.6667, 0.1667, 0.254], ["H", 0.8333, 0.5, 0.254], ["H", 0.0, 0.8333, 0.254], ["H", 0.0, 0.3333, 0.254], ["La", 0.973, 0.1574, 0.8558], ["O", 0.5601, 0.7105, 0.6833], ["O", 0.5329, 0.7534, 0.8981], ["O", 0.3535, 0.002, 0.7734], ["La", 0.6484, 0.4457, 0.7952], ["O", 0.0359, 0.6445, 0.8884], ["La", 0.533, 0.1658, 0.9322], ["O", 0.8221, 0.76, 0.8993], ["O", 0.678, 0.3388, 0.9644], ["La", 0.3519, 0.5256, 0.796], ["O", 0.176, 0.3309, 0.9611], ["O", 0.8399, 0.9154, 0.8403], ["O", 0.9985, 0.4976, 0.6276], ["O", 0.7569, 0.1942, 0.8341], ["O", 0.194, 0.1051, 0.7317], ["O", 0.7952, 0.6303, 0.6924], ["La", 0.1066, 0.7324, 0.795], ["La", 0.0653, 0.6914, 0.6616], ["O", 0.1719, 0.1269, 0.8478], ["La", 0.8631, 0.477, 0.7296], ["O", 0.5315, 0.4989, 0.9656], ["O", 0.4931, 0.3658, 0.6969], ["O", 0.7745, 0.6115, 0.7561], ["O", 0.7831, 0.0396, 0.6812], ["La", 0.5969, 0.6026, 0.7244], ["O", 0.3412, 0.6827, 0.6269], ["O", 0.7821, 0.8748, 0.7364], ["O", 0.1732, 0.8498, 0.6265], ["La", 0.2374, 0.6156, 0.8654], ["La", 0.2025, 0.7475, 0.9346], ["La", 0.5155, 0.9024, 0.6622], ["O", 0.1664, 0.3317, 0.6277], ["O", 0.3245, 0.6682, 0.9646], ["O", 0.053, 0.4118, 0.8453], ["O", 0.6775, 0.2857, 0.7582], ["O", 0.6009, 0.6497, 0.8034], ["La", 0.5136, 0.0245, 0.8091], ["La", 0.6578, 0.4319, 0.6583], ["O", 0.5027, 0.0204, 0.6251], ["La", 0.8381, 0.4213, 0.8596], ["O", 0.3191, 0.7186, 0.7893], ["La", 0.738, 0.0695, 0.7287], ["La", 0.4136, 0.311, 0.8629], ["O", 0.5072, 0.5003, 0.628], ["O", 0.1228, 0.2803, 0.7891], ["O", 0.4654, 0.2087, 0.8209], ["La", 0.1815, 0.3159, 0.7349], ["O", 0.4929, 0.3708, 0.9091], ["La", 0.3282, 0.764, 0.7338], ["La", 0.0689, 0.8691, 0.8718], ["O", 0.3833, 0.5087, 0.8483], ["La", 0.3439, 0.528, 0.6612], ["O", 0.2677, 0.6977, 0.6848], ["La", 0.7708, 0.918, 0.929], ["La", 0.6463, 0.6993, 0.8606], ["La", 0.7507, 0.5366, 0.93], ["La", 0.9022, 0.2893, 0.7923], ["La", 0.7912, 0.8635, 0.7895], ["O", 0.4842, 0.9855, 0.9633], ["O", 0.3644, 0.1774, 0.9654], ["O", 0.2497, 0.9834, 0.9063], ["O", 0.0292, 0.9021, 0.7838], ["O", 0.635, 0.8002, 0.9654], ["O", 0.814, 0.1618, 0.6242], ["O", 0.9491, 0.3005, 0.7389], ["O", 0.8412, 0.6837, 0.9656], ["O", 0.8987, 0.5023, 0.804], ["La", 0.9993, 0.864, 0.7305], ["O", 0.9974, 0.0076, 0.6276], ["O", 0.8326, 0.6602, 0.6285], ["La", 0.1684, 0.1086, 0.9379], ["O", 0.9702, 0.9879, 0.9645], ["O", 0.7688, 0.3228, 0.9059], ["O", 0.3603, 0.5647, 0.7404], ["O", 0.6632, 0.488, 0.8491], ["O", 0.2112, 0.823, 0.8398], ["La", 0.8066, 0.8364, 0.6626], ["O", 0.9814, 0.1313, 0.9047], ["O", 0.8279, 0.3901, 0.6827], ["O", 0.0066, 0.5271, 0.9621], ["O", 0.7094, 0.033, 0.7813], ["O", 0.2008, 0.5196, 0.9095], ["O", 0.0872, 0.6983, 0.7401], ["O", 0.8194, 0.1487, 0.962], ["O", 0.6585, 0.8398, 0.6264], ["La", 0.2344, 0.1288, 0.7962], ["O", 0.3574, 0.1853, 0.6261], ["La", 0.1941, 0.1243, 0.6604], ["La", 0.4134, 0.5588, 0.9336], ["La", 0.4472, 0.1784, 0.7338], ["O", 0.1592, 0.8704, 0.9663], ["O", 0.418, 0.3508, 0.7682], ["O", 0.1625, 0.3081, 0.6853], ["La", 0.9447, 0.2776, 0.6611], ["La", 0.977, 0.3369, 0.9317], ["O", 0.499, 0.9949, 0.7124], ["O", 0.0539, 0.8984, 0.6811]]}, "structure_after_r2scan": {"lattice_angstrom": [[9.228, 5.328, 0.0], [-9.228, 5.328, 0.0], [0.0, 0.0, 46.341]], "sites_fractional": [["Si", 0.9979, 0.4934, 0.5924], ["Si", 0.1689, 0.8396, 0.592], ["Si", 0.9983, 0.0005, 0.5925], ["Si", 0.1669, 0.3327, 0.5924], ["Si", 0.3341, 0.6703, 0.5935], ["Si", 0.339, 0.1695, 0.5914], ["Si", 0.5044, 0.5036, 0.593], ["Si", 0.6669, 0.834, 0.5913], ["Si", 0.4973, 0.0033, 0.5913], ["Si", 0.6671, 0.3328, 0.5817], ["Si", 0.8343, 0.6666, 0.5924], ["Si", 0.8298, 0.1633, 0.5904], ["C", 0.1647, 0.6665, 0.5796], ["C", 0.3334, 0.0023, 0.5771], ["C", 0.1684, 0.1667, 0.5788], ["C", 0.3353, 0.5021, 0.5795], ["C", 0.4997, 0.8355, 0.5784], ["C", 0.5017, 0.337, 0.5771], ["C", 0.6686, 0.6673, 0.5783], ["C", 0.8333, 0.9995, 0.5775], ["C", 0.6654, 0.1657, 0.5762], ["C", 0.8353, 0.5007, 0.5778], ["C", 0.9992, 0.8338, 0.5786], ["C", 0.9995, 0.3309, 0.5779], ["Si", 0.1667, 0.6664, 0.5381], ["Si", 0.3325, 0.9997, 0.537], ["Si", 0.1664, 0.1659, 0.5377], ["Si", 0.334, 0.5011, 0.5381], ["Si", 0.4992, 0.8331, 0.5376], ["Si", 0.4993, 0.334, 0.536], ["Si", 0.667, 0.6672, 0.5375], ["Si", 0.834, 0.9997, 0.5372], ["Si", 0.6662, 0.1654, 0.5356], ["Si", 0.8346, 0.501, 0.5362], ["Si", 0.9995, 0.8338, 0.5377], ["Si", 0.0007, 0.333, 0.5373], ["C", 0.1667, 0.5, 0.5236], ["C", 0.3333, 0.8333, 0.5236], ["C", 0.1667, 1.0, 0.5236], ["C", 0.3333, 0.3333, 0.5236], ["C", 0.5, 0.6667, 0.5236], ["C", 0.5, 0.1667, 0.5236], ["C", 0.6667, 0.5, 0.5236], ["C", 0.8333, 0.8333, 0.5236], ["C", 0.6667, 1.0, 0.5236], ["C", 0.8333, 0.3333, 0.5236], ["C", 0.0, 0.6667, 0.5236], ["C", 0.0, 0.1667, 0.5236], ["Si", 0.1667, 0.5, 0.4827], ["Si", 0.3333, 0.8333, 0.4827], ["Si", 0.1667, 1.0, 0.4827], ["Si", 0.3333, 0.3333, 0.4827], ["Si", 0.5, 0.6667, 0.4827], ["Si", 0.5, 0.1667, 0.4827], ["Si", 0.6667, 0.5, 0.4827], ["Si", 0.8333, 0.8333, 0.4827], ["Si", 0.6667, 1.0, 0.4827], ["Si", 0.8333, 0.3333, 0.4827], ["Si", 0.0, 0.6667, 0.4827], ["Si", 0.0, 0.1667, 0.4827], ["C", 0.1667, 0.6667, 0.4691], ["C", 0.3333, 0.0, 0.4691], ["C", 0.1667, 0.1667, 0.4691], ["C", 0.3333, 0.5, 0.4691], ["C", 0.5, 0.8333, 0.4691], ["C", 0.5, 0.3333, 0.4691], ["C", 0.6667, 0.6667, 0.4691], ["C", 0.8333, 0.0, 0.4691], ["C", 0.6667, 0.1667, 0.4691], ["C", 0.8333, 0.5, 0.4691], ["C", 0.0, 0.8333, 0.4691], ["C", 0.0, 0.3333, 0.4691], ["Si", 0.1667, 0.6667, 0.4283], ["Si", 0.3333, 0.0, 0.4283], ["Si", 0.1667, 0.1667, 0.4283], ["Si", 0.3333, 0.5, 0.4283], ["Si", 0.5, 0.8333, 0.4283], ["Si", 0.5, 0.3333, 0.4283], ["Si", 0.6667, 0.6667, 0.4283], ["Si", 0.8333, 0.0, 0.4283], ["Si", 0.6667, 0.1667, 0.4283], ["Si", 0.8333, 0.5, 0.4283], ["Si", 0.0, 0.8333, 0.4283], ["Si", 0.0, 0.3333, 0.4283], ["C", 1.0, 0.5, 0.4149], ["C", 0.1667, 0.8333, 0.4149], ["C", 0.0, 0.0, 0.4149], ["C", 0.1667, 0.3333, 0.4149], ["C", 0.3333, 0.6667, 0.4149], ["C", 0.3333, 0.1667, 0.4149], ["C", 0.5, 0.5, 0.4149], ["C", 0.6667, 0.8333, 0.4149], ["C", 0.5, 1.0, 0.4149], ["C", 0.6667, 0.3333, 0.4149], ["C", 0.8333, 0.6667, 0.4149], ["C", 0.8333, 0.1667, 0.4149], ["Si", 1.0, 0.5, 0.374], ["Si", 0.1667, 0.8333, 0.374], ["Si", 0.0, 0.0, 0.374], ["Si", 0.1667, 0.3333, 0.374], ["Si", 0.3333, 0.6667, 0.374], ["Si", 0.3333, 0.1667, 0.374], ["Si", 0.5, 0.5, 0.374], ["Si", 0.6667, 0.8333, 0.374], ["Si", 0.5, 1.0, 0.374], ["Si", 0.6667, 0.3333, 0.374], ["Si", 0.8333, 0.6667, 0.374], ["Si", 0.8333, 0.1667, 0.374], ["C", 0.1667, 0.6667, 0.3604], ["C", 0.3333, 0.0, 0.3604], ["C", 0.1667, 0.1667, 0.3604], ["C", 0.3333, 0.5, 0.3604], ["C", 0.5, 0.8333, 0.3604], ["C", 0.5, 0.3333, 0.3604], ["C", 0.6667, 0.6667, 0.3604], ["C", 0.8333, 0.0, 0.3604], ["C", 0.6667, 0.1667, 0.3604], ["C", 0.8333, 0.5, 0.3604], ["C", 0.0, 0.8333, 0.3604], ["C", 0.0, 0.3333, 0.3604], ["H", 0.1667, 0.6667, 0.3373], ["H", 0.3333, 0.0, 0.3373], ["H", 0.1667, 0.1667, 0.3373], ["H", 0.3333, 0.5, 0.3373], ["H", 0.5, 0.8333, 0.3373], ["H", 0.5, 0.3333, 0.3373], ["H", 0.6667, 0.6667, 0.3373], ["H", 0.8333, 0.0, 0.3373], ["H", 0.6667, 0.1667, 0.3373], ["H", 0.8333, 0.5, 0.3373], ["H", 0.0, 0.8333, 0.3373], ["H", 0.0, 0.3333, 0.3373], ["Si", 0.9968, 0.5007, 0.9988], ["Si", 0.166, 0.8394, 0.0013], ["Si", 0.9981, 0.9985, 0.0001], ["Si", 0.1699, 0.3319, 0.9978], ["Si", 0.3284, 0.6694, 0.0003], ["Si", 0.3401, 0.1653, 0.0013], ["Si", 0.5071, 0.4972, 0.0001], ["Si", 0.6582, 0.8254, 0.0002], ["Si", 0.4971, 0.9946, 0.0011], ["Si", 0.6663, 0.3297, 0.0009], ["Si", 0.8341, 0.6701, 0.9996], ["Si", 0.8273, 0.1591, 0.9987], ["C", 0.1619, 0.6668, 0.0134], ["C", 0.3344, 0.9989, 0.0151], ["C", 0.1687, 0.1661, 0.0125], ["C", 0.3355, 0.5007, 0.0114], ["C", 0.4965, 0.8297, 0.0144], ["C", 0.5021, 0.332, 0.0147], ["C", 0.6673, 0.6653, 0.0141], ["C", 0.8292, 0.9954, 0.0129], ["C", 0.6657, 0.1634, 0.0137], ["C", 0.8322, 0.5003, 0.0129], ["C", 0.9982, 0.8341, 0.0142], ["C", 0.9995, 0.3314, 0.011], ["Si", 0.1655, 0.6666, 0.0542], ["Si", 0.3336, 0.9998, 0.0549], ["Si", 0.1669, 0.1667, 0.0538], ["Si", 0.3338, 0.5001, 0.0535], ["Si", 0.4993, 0.8325, 0.0546], ["Si", 0.5006, 0.3332, 0.0548], ["Si", 0.667, 0.6665, 0.0544], ["Si", 0.8322, 0.9989, 0.0539], ["Si", 0.6666, 0.1659, 0.0543], ["Si", 0.8333, 0.5004, 0.054], ["Si", 0.9992, 0.8333, 0.0545], ["Si", 0.9999, 0.3329, 0.0532], ["C", 0.1667, 0.5, 0.0678], ["C", 0.3333, 0.8333, 0.0678], ["C", 0.1667, 1.0, 0.0678], ["C", 0.3333, 0.3333, 0.0678], ["C", 0.5, 0.6667, 0.0678], ["C", 0.5, 0.1667, 0.0678], ["C", 0.6667, 0.5, 0.0678], ["C", 0.8333, 0.8333, 0.0678], ["C", 0.6667, 1.0, 0.0678], ["C", 0.8333, 0.3333, 0.0678], ["C", 0.0, 0.6667, 0.0678], ["C", 0.0, 0.1667, 0.0678], ["Si", 0.1667, 0.5, 0.1087], ["Si", 0.3333, 0.8333, 0.1087], ["Si", 0.1667, 1.0, 0.1087], ["Si", 0.3333, 0.3333, 0.1087], ["Si", 0.5, 0.6667, 0.1087], ["Si", 0.5, 0.1667, 0.1087], ["Si", 0.6667, 0.5, 0.1087], ["Si", 0.8333, 0.8333, 0.1087], ["Si", 0.6667, 1.0, 0.1087], ["Si", 0.8333, 0.3333, 0.1087], ["Si", 0.0, 0.6667, 0.1087], ["Si", 0.0, 0.1667, 0.1087], ["C", 0.1667, 0.6667, 0.1223], ["C", 0.3333, 0.0, 0.1223], ["C", 0.1667, 0.1667, 0.1223], ["C", 0.3333, 0.5, 0.1223], ["C", 0.5, 0.8333, 0.1223], ["C", 0.5, 0.3333, 0.1223], ["C", 0.6667, 0.6667, 0.1223], ["C", 0.8333, 0.0, 0.1223], ["C", 0.6667, 0.1667, 0.1223], ["C", 0.8333, 0.5, 0.1223], ["C", 0.0, 0.8333, 0.1223], ["C", 0.0, 0.3333, 0.1223], ["Si", 0.1667, 0.6667, 0.163], ["Si", 0.3333, 0.0, 0.163], ["Si", 0.1667, 0.1667, 0.163], ["Si", 0.3333, 0.5, 0.163], ["Si", 0.5, 0.8333, 0.163], ["Si", 0.5, 0.3333, 0.163], ["Si", 0.6667, 0.6667, 0.163], ["Si", 0.8333, 0.0, 0.163], ["Si", 0.6667, 0.1667, 0.163], ["Si", 0.8333, 0.5, 0.163], ["Si", 0.0, 0.8333, 0.163], ["Si", 0.0, 0.3333, 0.163], ["C", 1.0, 0.5, 0.1765], ["C", 0.1667, 0.8333, 0.1765], ["C", 0.0, 0.0, 0.1765], ["C", 0.1667, 0.3333, 0.1765], ["C", 0.3333, 0.6667, 0.1765], ["C", 0.3333, 0.1667, 0.1765], ["C", 0.5, 0.5, 0.1765], ["C", 0.6667, 0.8333, 0.1765], ["C", 0.5, 1.0, 0.1765], ["C", 0.6667, 0.3333, 0.1765], ["C", 0.8333, 0.6667, 0.1765], ["C", 0.8333, 0.1667, 0.1765], ["Si", 1.0, 0.5, 0.2173], ["Si", 0.1667, 0.8333, 0.2173], ["Si", 0.0, 0.0, 0.2173], ["Si", 0.1667, 0.3333, 0.2173], ["Si", 0.3333, 0.6667, 0.2173], ["Si", 0.3333, 0.1667, 0.2173], ["Si", 0.5, 0.5, 0.2173], ["Si", 0.6667, 0.8333, 0.2173], ["Si", 0.5, 1.0, 0.2173], ["Si", 0.6667, 0.3333, 0.2173], ["Si", 0.8333, 0.6667, 0.2173], ["Si", 0.8333, 0.1667, 0.2173], ["C", 0.1667, 0.6667, 0.2309], ["C", 0.3333, 0.0, 0.2309], ["C", 0.1667, 0.1667, 0.2309], ["C", 0.3333, 0.5, 0.2309], ["C", 0.5, 0.8333, 0.2309], ["C", 0.5, 0.3333, 0.2309], ["C", 0.6667, 0.6667, 0.2309], ["C", 0.8333, 0.0, 0.2309], ["C", 0.6667, 0.1667, 0.2309], ["C", 0.8333, 0.5, 0.2309], ["C", 0.0, 0.8333, 0.2309], ["C", 0.0, 0.3333, 0.2309], ["H", 0.1667, 0.6667, 0.254], ["H", 0.3333, 0.0, 0.254], ["H", 0.1667, 0.1667, 0.254], ["H", 0.3333, 0.5, 0.254], ["H", 0.5, 0.8333, 0.254], ["H", 0.5, 0.3333, 0.254], ["H", 0.6667, 0.6667, 0.254], ["H", 0.8333, 0.0, 0.254], ["H", 0.6667, 0.1667, 0.254], ["H", 0.8333, 0.5, 0.254], ["H", 0.0, 0.8333, 0.254], ["H", 0.0, 0.3333, 0.254], ["La", 0.9715, 0.1231, 0.8552], ["O", 0.5562, 0.6914, 0.6846], ["O", 0.5754, 0.725, 0.9011], ["O", 0.3595, 0.9643, 0.7707], ["La", 0.6534, 0.4075, 0.7937], ["O", 0.0407, 0.6172, 0.8738], ["La", 0.5401, 0.1365, 0.9329], ["O", 0.8481, 0.7231, 0.8987], ["O", 0.6686, 0.3234, 0.9653], ["La", 0.357, 0.4857, 0.7955], ["O", 0.1784, 0.3303, 0.9617], ["O", 0.8564, 0.8736, 0.84], ["O", 0.9783, 0.4756, 0.6276], ["O", 0.7643, 0.1528, 0.8349], ["O", 0.197, 0.0698, 0.7351], ["O", 0.7941, 0.5871, 0.69], ["La", 0.11, 0.6915, 0.7949], ["La", 0.0753, 0.6745, 0.6583], ["O", 0.177, 0.1022, 0.8458], ["La", 0.8674, 0.4393, 0.7273], ["O", 0.5271, 0.4911, 0.965], ["O", 0.4893, 0.3369, 0.6948], ["O", 0.7777, 0.5717, 0.7542], ["O", 0.7931, 0.0138, 0.6803], ["La", 0.5983, 0.5672, 0.7237], ["O", 0.3366, 0.6785, 0.629], ["O", 0.7892, 0.8403, 0.7358], ["O", 0.1769, 0.859, 0.6269], ["La", 0.2405, 0.587, 0.8626], ["La", 0.1498, 0.7138, 0.9334], ["La", 0.548, 0.9073, 0.6592], ["O", 0.1624, 0.33, 0.6275], ["O", 0.3118, 0.6762, 0.9649], ["O", 0.0614, 0.3738, 0.8457], ["O", 0.6814, 0.2492, 0.7563], ["O", 0.6068, 0.6119, 0.8027], ["La", 0.5001, 0.979, 0.809], ["La", 0.6524, 0.395, 0.6575], ["O", 0.501, 0.0231, 0.6257], ["La", 0.842, 0.3874, 0.8589], ["O", 0.3154, 0.6706, 0.7883], ["La", 0.7365, 0.032, 0.7281], ["La", 0.4151, 0.2778, 0.8616], ["O", 0.5152, 0.4972, 0.6281], ["O", 0.1247, 0.2433, 0.7876], ["O", 0.468, 0.1753, 0.819], ["La", 0.1838, 0.2813, 0.7334], ["O", 0.4606, 0.3046, 0.9101], ["La", 0.3248, 0.7192, 0.7317], ["La", 0.0796, 0.8485, 0.8657], ["O", 0.3953, 0.4847, 0.8489], ["La", 0.3419, 0.5041, 0.6612], ["O", 0.2091, 0.605, 0.6878], ["La", 0.8052, 0.8778, 0.9311], ["La", 0.6623, 0.6646, 0.8611], ["La", 0.7187, 0.5003, 0.9314], ["La", 0.9008, 0.2466, 0.7915], ["La", 0.7933, 0.8269, 0.7892], ["O", 0.4919, 0.9842, 0.9661], ["O", 0.3628, 0.1656, 0.9664], ["O", 0.2281, 0.9467, 0.9051], ["O", 0.0307, 0.8602, 0.7851], ["O", 0.6348, 0.802, 0.9652], ["O", 0.8022, 0.1516, 0.6246], ["O", 0.9505, 0.262, 0.7379], ["O", 0.8372, 0.6811, 0.9639], ["O", 0.9006, 0.4605, 0.8038], ["La", 0.0041, 0.8273, 0.7312], ["O", 0.9932, 0.0005, 0.6281], ["O", 0.8361, 0.6498, 0.6276], ["La", 0.1971, 0.1184, 0.9341], ["O", 0.997, 0.001, 0.9645], ["O", 0.7734, 0.316, 0.9077], ["O", 0.3663, 0.5286, 0.7403], ["O", 0.6646, 0.4493, 0.8494], ["O", 0.2599, 0.8281, 0.8346], ["La", 0.8059, 0.8025, 0.6624], ["O", 0.9827, 0.1116, 0.9047], ["O", 0.7807, 0.3097, 0.6843], ["O", 0.9925, 0.5073, 0.9626], ["O", 0.7118, 0.9934, 0.7805], ["O", 0.2018, 0.5287, 0.91], ["O", 0.0889, 0.6615, 0.7424], ["O", 0.8171, 0.1463, 0.9632], ["O", 0.6659, 0.8298, 0.6263], ["La", 0.2372, 0.0912, 0.7935], ["O", 0.3681, 0.1913, 0.6259], ["La", 0.1941, 0.0902, 0.6588], ["La", 0.4125, 0.5773, 0.937], ["La", 0.453, 0.1438, 0.7321], ["O", 0.1664, 0.8611, 0.9665], ["O", 0.4276, 0.3186, 0.7668], ["O", 0.1628, 0.2677, 0.684], ["La", 0.9481, 0.2534, 0.661], ["La", 0.977, 0.3125, 0.9326], ["O", 0.4937, 0.9556, 0.7098], ["O", 0.0541, 0.8671, 0.6817]]}, "definitions": "The barrier for holes is the channel's valence edge less the insulator's, and that for electrons is the insulator's conduction edge less the channel's. By our own rule, the glass's valence edge passes over one filled level for every 20 anions, which in oxides usually puts it 0.2 to 0.7 eV under the highest, and with nitrogen can put it further. Its conduction edge passes over up to as many empty levels that are spread over fewer than ten atoms.", "notes_on_the_results": {"known_limit": "Against 12 measured cases on GaN and SiC, ten of this method's conduction edges were within about 0.8 eV, as often high as low. MgO's was about 3 eV too low, and that of an oxide of Al and Ti 1.5 eV too high. So a change in the barrier for electrons between insulators was no better than predicting none. "}, "run_times": ["r²SCAN and HSE06 on the channel's crystal (8 atoms): 8 s on 16 vCPUs (Intel Xeon).", "melt, quench and vibrations of the glass with PET-MAD, 6 runs (90 atoms): 837 to 2,904 s each on 4 vCPUs (AMD EPYC, Intel Xeon).", "r²SCAN relaxation of the glass in the DFT code, 6 runs (90 atoms): 275 to 450 s each on 16 vCPUs (AMD EPYC, Intel Xeon).", "levels of the glass in the DFT code, once with HSE06 and twice with dielectric-dependent PBE0, 6 runs (90 atoms): 260 to 976 s each on 16 vCPUs (AMD EPYC, Intel Xeon).", "melt and quench of the insulator on the channel with PET-MAD, 10 runs (265 atoms): 684 to 1,823 s each on 16 vCPUs (AMD EPYC, Intel Xeon).", "r²SCAN relaxation of the stack in the DFT code, 10 runs (361 atoms): 187 to 464 s each on 16 vCPUs (AMD EPYC, Intel Xeon)."]}